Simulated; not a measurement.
{"formula": "SrHg2F8", "space_group": "I422", "property": "effective masses", "method": {"name": "r²SCAN without spin–orbit coupling or phonons, as the bare bands' conductivity masses, averaged over each edge's carriers at 300 K", "program": "The DFT code and BoltzTraP2 26.3.1"}, "notes": ["A carrier's mass is the harmonic mean over directions.", "The distance to the next band is the least at one k-point, among the states within 0.1 eV of the edge.", "Spin–orbit coupling on its heavy atoms can change the masses markedly.", "The moments are held in their order, which a real crystal may have lost at 300 K. Another order, even of nearly the same energy, can halve or double a heavy mass.", "Values are capped at 50 mₑ. A heavier mass is only rough, and the interpolation's noise can make it far too light.", "The remaining notes are on the crystal's structure and ground state.", "r²SCAN can choose the wrong magnetic order, or give one to a crystal that really has none."], "caution": "Some of these results are doubtful; see the notes after them.", "structure": {"cell": {"a": 5.618, "c": 11.589}, "sites": [["Sr", "2a", 0, 0, 0], ["Hg", "4d", 0, 0.5, 0.25], ["F", "16k", 0.1856, 0.2992, 0.8678]], "relaxed_in": "r²SCAN", "starting_structure": "a calculated one from the Alexandria database"}, "values": {"electron_mass_mₑ": "over 50", "electron_masses_by_direction_mₑ": {"in the ab plane": "over 50", "along c": "over 50"}, "electron_density_of_states_mass_mₑ": 37, "effective_density_of_conduction_states_at_300_K_per_cm3": 5.7e+21, "distance_to_the_next_conduction_band_of_its_spin_eV": 0.0, "hole_mass_mₑ": "over 50", "hole_masses_by_direction_mₑ": {"in the ab plane": "over 50", "along c": "over 50"}, "hole_density_of_states_mass_mₑ": 27, "effective_density_of_valence_states_at_300_K_per_cm3": 3.6e+21, "distance_to_the_next_valence_band_of_its_spin_eV": 0.0}, "ground_state": {"method": "r²SCAN", "program": "dft", "energy_above_hull_meV_per_atom": 16, "magnetic_order": "antiferromagnetic"}, "notes_on_the_results": {"notes": ["Electrons: 56 mₑ in the ab plane and 280 along c, with a harmonic mean of 76. Their density-of-states mass, with all bands and valleys, is 37.1 mₑ. At the edge's own wavevector, the next band of its spin lies 0.03 eV higher. Among the states within 0.1 eV of the edge, that vertical distance falls to zero.", "Holes: 51 mₑ in the ab plane and 720 along c, with a harmonic mean of 74. Their density-of-states mass, with all bands and valleys, is 27.3 mₑ. Two bands of one spin meet at the edge, to within 5 meV.", "The gap of these bands, 1.04 eV, is well under HSE06's, 2.35, so their edges may be other states than the real ones, or have other shapes.", "The magnetic cell is twice as large as the crystal's primitive cell. That folds the bands, so the next band can be the same one, brought from another wavevector.", "The remaining notes are on the crystal's structure and ground state.", "At its size, the gap in r²SCAN is typically 20 to 40% too narrow, by our tests, and can be under half the real one."], "on_the_method": {"known_error": "We have no test on magnets or on bands as narrow as its electrons' and holes', whose masses depend strongly on the functional, and whose real carriers often hop as small polarons."}}, "run_times": {"this_property": ["r²SCAN single point with band energies, 5 runs (22 atoms, 100 k-points, spin-polarised): from 13 s (bands at 26 k-points) to 3.9 min (bands at 320 k-points) on 16 vCPUs, summing to 7.9 min.", "BoltzTraP2, band interpolation and Boltzmann transport (22 atoms, 8 bands, 42 irreducible k-points): 4 s on 4 vCPUs (AMD EPYC).", "Together these used 2.1 vCPU-hours."]}}